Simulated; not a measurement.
{"formula": "C9H16ClNO5", "space_group": "P-1", "property": "relaxed structure and formation energy", "method": {"name": "r²SCAN+rVV10", "program": "dft", "known_error": "On molecular and organic crystals with hydrogen in our tests, none with a Hubbard U, it put 14 formation energies 0.1 eV per atom below their measured enthalpies, and made volumes 5% too small, on average. Its competing phases and elements may have used any of our builds. Put on one zero, their energies agreed within 0.13 meV per atom in nine of ten, but about one magnetic run in fifty ended in another state."}, "notes": ["The hull is built from a list of measured and predicted phases of these elements, in the same method. Most of those were relaxed by a learned potential and then loosely by DFT, which in a few left the potential's cell as it was.", "The formation energy leaves out zero-point energy, which matters with so much hydrogen, and in our tests those of compounds rich in N–H bonds lay 0.06 to 0.19 eV per atom below their measured enthalpies.", "The cohesive energy is relative to free atoms, and not to free molecules.", "An organic compound can lie far above the hull and still keep, since its bonds change only over high barriers.", "The groups are judged by their atoms' distances, and leave out bonds to metals.", "A label such as C1 counts that element's sites, in the structure's order.", "The formation energy is relative to graphite, H₂ molecules, O₂ molecules, N₂ molecules and Cl₂ molecules.", "Our list of phases has no other structure of this formula, so none was compared.", "In a crystal of molecules, the gap in r²SCAN+rVV10 was typically 35 to 45% narrower than by G₀W₀ in our tests."], "values": {"formation_energy_eV_per_atom": -0.528, "energy_above_hull_meV_per_atom": 124, "cohesive_energy_eV_per_atom": 4.5, "band_gap_eV": 3.93, "gap_is_direct": true, "least_direct_gap_eV": 3.93, "density_g_per_cm3": 1.49, "volume_Å3_per_atom": 8.82, "magnetic_order": "none", "covalent_groups_of_non_metals_per_formula_unit": {"C9H12NO3": 1, "H2O": 2}, "dimensions_of_bonding": 0, "is_polar": false, "nearest_neighbours_Å": {"H–O": 0.97, "H–N": 1.03, "C–H": 1.08, "C–O": 1.22, "C–C": 1.39, "H–Cl": 2.15}, "neighbours": {"C1": "2 H at 1.09 Å (107° apart) and 2 C at 1.50 and 1.53 Å (C–C–C 115°)", "C2, C5, C6 and C9": "1 H at 1.08 to 1.09 Å and 2 C at 1.39 to 1.40 Å (C–C–C 120 to 121°)", "C3": "1 H at 1.09 Å, 1 N at 1.48 Å and 2 C at 1.52 and 1.53 Å", "C4": "3 C (2 at 1.40 and 1 at 1.50 Å)", "C7": "2 O at 1.22 and 1.31 Å (125° apart) and 1 C at 1.52 Å", "C8": "1 O at 1.36 Å and 2 C at 1.39 Å", "H1, H3, H4, H6, H10, H13 and H14": "1 C at 1.08 to 1.09 Å", "H2 and H16": "1 O at 0.98 Å, facing 1 Cl at 2.15 to 2.19 Å (O–H···Cl 166 to 178°)", "H5 and H12": "1 N at 1.04 Å, facing 1 Cl at 2.18 to 2.19 Å (N–H···Cl 167 to 175°)", "H7 and H8": "1 O at 0.97 to 0.98 Å, facing 1 O at 1.82 to 1.91 Å (O–H···O 161 to 163°)", "H9": "1 O at 0.98 Å, facing 1 O at 1.73 Å (O–H···O 172°)", "H11": "1 N at 1.03 Å, facing 1 O at 2.28 Å (N–H···O 117°)", "H15": "1 O at 1.03 Å, facing 1 O at 1.48 Å (O–H···O 176°)", "O1 and O2": "2 H at 0.97 to 0.98 Å (104 to 108° apart)", "O3 and O5": "1 H at 0.98 to 1.03 Å and 1 C at 1.31 to 1.36 Å", "O4": "1 C at 1.22 Å", "N": "3 H (1 at 1.03 and 2 at 1.04 Å) and 1 C at 1.48 Å", "Cl": "4 H (1 at 2.15, 1 at 2.18 and 2 at 2.19 Å)"}, "lowest_mixture_of_other_formulas": [{"formula": "H2O", "space_group": "R-3", "share_of_atoms": 0.469, "formation_energy_eV_per_atom": -1.067, "structure_is_from": "the Materials Project"}, {"formula": "C", "share_of_atoms": 0.266}, {"formula": "NH4Cl", "space_group": "P-43m", "share_of_atoms": 0.188, "formation_energy_eV_per_atom": -0.706, "structure_is_from": "the Materials Project"}, {"formula": "CH4", "space_group": "I-43m", "share_of_atoms": 0.078, "formation_energy_eV_per_atom": -0.258, "structure_is_from": "the Materials Project"}], "energy_above_that_mixture_meV_per_atom": 124}, "structure": {"cell": {"a": 5.259, "b": 10.826, "c": 11.111, "alpha": 113.93, "beta": 94.22, "gamma": 99.14}, "sites": [["C", "2i", 0.0083, 0.1915, 0.1918], ["C", "2i", 0.1149, 0.3278, 0.0573], ["C", "2i", 0.1454, 0.2634, 0.3362], ["C", "2i", 0.159, 0.2233, 0.0943], ["C", "2i", 0.251, 0.3569, 0.9663], ["C", "2i", 0.3468, 0.1491, 0.0379], ["C", "2i", 0.3957, 0.2195, 0.3624], ["C", "2i", 0.4349, 0.2801, 0.9099], ["C", "2i", 0.4843, 0.1766, 0.9466], ["H", "2i", 0.0315, 0.6137, 0.9007], ["H", "2i", 0.0342, 0.2642, 0.6644], ["H", "2i", 0.0331, 0.9191, 0.8343], ["H", "2i", 0.0114, 0.2401, 0.3984], ["H", "2i", 0.0459, 0.4498, 0.3553], ["H", "2i", 0.1788, 0.777, 0.8098], ["H", "2i", 0.138, 0.0514, 0.6438], ["H", "2i", 0.1975, 0.7999, 0.2876], ["H", "2i", 0.1766, 0.926, 0.5131], ["H", "2i", 0.213, 0.4374, 0.9375], ["H", "2i", 0.2535, 0.4638, 0.4844], ["H", "2i", 0.3619, 0.448, 0.3435], ["H", "2i", 0.383, 0.0673, 0.0652], ["H", "2i", 0.3709, 0.8815, 0.098], ["H", "2i", 0.4666, 0.9418, 0.6572], ["H", "2i", 0.4973, 0.3641, 0.7884], ["O", "2i", 0.0661, 0.8245, 0.3456], ["O", "2i", 0.226, 0.9738, 0.6104], ["O", "2i", 0.3649, 0.0853, 0.3171], ["O", "2i", 0.402, 0.6971, 0.5781], ["O", "2i", 0.4287, 0.698, 0.1817], ["N", "2i", 0.2046, 0.4156, 0.3823], ["Cl", "2i", 0.2666, 0.4582, 0.691]], "relaxed_in": "r²SCAN+rVV10", "before_relaxation": {"source": "a measured one from the Crystallography Open Database", "space_group": "P-1", "cell": {"a": 5.333, "b": 10.963, "c": 11.25, "alpha": 113.64, "beta": 94.36, "gamma": 98.46}, "sites": [["C", "2i", 0.0135, 0.1976, 0.1924], ["C", "2i", 0.1181, 0.3306, 0.0579], ["C", "2i", 0.148, 0.2677, 0.3349], ["C", "2i", 0.1615, 0.2273, 0.0947], ["C", "2i", 0.2511, 0.3584, 0.9672], ["C", "2i", 0.3447, 0.1523, 0.0379], ["C", "2i", 0.3959, 0.2231, 0.3607], ["C", "2i", 0.4307, 0.2809, 0.911], ["C", "2i", 0.4789, 0.1781, 0.9467], ["H", "2i", 0.0026, 0.6179, 0.9052], ["H", "2i", 0.008, 0.2503, 0.6563], ["H", "2i", 0.0206, 0.8997, 0.8337], ["H", "2i", 0.0292, 0.2477, 0.3899], ["H", "2i", 0.075, 0.4498, 0.3574], ["H", "2i", 0.1505, 0.7748, 0.8117], ["H", "2i", 0.168, 0.0447, 0.6391], ["H", "2i", 0.177, 0.8037, 0.2947], ["H", "2i", 0.193, 0.9347, 0.5285], ["H", "2i", 0.2204, 0.428, 0.9442], ["H", "2i", 0.242, 0.4572, 0.4697], ["H", "2i", 0.343, 0.4385, 0.3431], ["H", "2i", 0.3776, 0.0835, 0.0616], ["H", "2i", 0.3999, 0.8731, 0.0901], ["H", "2i", 0.494, 0.9367, 0.6636], ["H", "2i", 0.5, 0.3522, 0.7918], ["O", "2i", 0.0701, 0.8248, 0.3464], ["O", "2i", 0.2358, 0.9752, 0.6096], ["O", "2i", 0.3652, 0.0906, 0.3163], ["O", "2i", 0.406, 0.6967, 0.5815], ["O", "2i", 0.4346, 0.6984, 0.181], ["N", "2i", 0.2077, 0.4177, 0.3795], ["Cl", "2i", 0.2623, 0.4552, 0.6858]]}}, "measured": ["Measured at 100 K: a = 5.333 Å, b = 10.963 Å, c = 11.250 Å, α = 113.64°, β = 94.36° and γ = 98.46° (Guenifa et al., Acta Crystallographica E, 2012; COD 2236526). The relaxed volume is 4.3% smaller. In the measured cell, the relaxed fractional coordinates put every atom but H within 0.07 Å of its measured place, and every H within 0.22 Å. A measured place of H is often rough, above all where it was found with X-rays, which hardly see H and put it too near the atom that it is bonded to."], "notes_on_the_results": {"notes": ["DFT reaches this structure both by itself and after a learned potential has taken the relaxation's first steps. No distortion of lower symmetry was looked for, except any that an order of spins or orbitals brings, so the crystal may be unstable against one.", "The strongest bonds, judged by their lengths, form separate C₉H₁₂O₃N and H₂O groups and single Cl atoms, and the shortest contact between those is H–O at 1.48 Å. Between atoms other than H it is O–O at 2.51 Å.", "No moments survive from a start with parallel spins.", "The band gap is direct, at the zone-boundary point k = (0.5, −0.5, 0). The conduction bands are as low at the zone-boundary point k = (0.5, −0.5, 0.5), to within 0.01 eV. Here k is in the reciprocal axes of the conventional cell."]}, "run_times": {"relaxation_and_ground_state": ["The learned potential PET-MAD, first guess at the structure, which DFT may not use (64 atoms): 47 s on 4 vCPUs (AMD EPYC).", "r²SCAN+rVV10 single point, 2 runs (64 atoms, 16 k-points, spin-polarised): 12 to 13 s each on 16 vCPUs (AMD EPYC).", "r²SCAN+rVV10 relaxation, 4 runs (64 atoms): from 19 s (16 k-points, 7 steps) to 30 s (16 k-points, 14 steps) on 16 vCPUs (AMD EPYC), summing to 89 s.", "r²SCAN+rVV10 single point with band energies, 2 runs (64 atoms, 16 k-points): 13 s (bands at 32 k-points) and 22 s (bands at 80 k-points) on 16 vCPUs (AMD EPYC).", "Together these used 43 vCPU-minutes."]}}